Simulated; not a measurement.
{"material": "Cu₃Au(111) on TiN(110) (rock salt structure)", "family": "metal films on conducting carbides and nitrides", "design": {"metal": "Cu3Au(111)", "substrate": "TiN(110)"}, "interface": "Cu₃Au(111) on TiN(110) (rock salt structure)", "metal_structure": "L1₂", "model": "A clean film on a clean face, at 0 K. It is strained to a common cell with at least six of its atoms to a layer, and never to a smaller one or a multiple of that, even where the two lattices match, so it usually meets the face at many different sites. The work of adhesion is the work to part them, or twice the metal's surface energy if that is less. The contact angle follows from it by the Young–Dupré equation.", "method": "r²SCAN+rVV10 with PAW at 450 eV, in the DFT code. The learned potential PET-MAD searched for the face's reconstruction and the film's placing, and DFT relaxed the lowest that it found, with the ceramic's lower half held and the film's outer layers rigid. There is no dipole correction. Each material's crystal and surface energy, and an insulator's band edges, were calculated once beforehand, and aren't among this design's timed runs.", "check_against_measurements": {"summary": "The work of adhesion was compared with published wetting, mostly read at second hand (Samsonov 1980, Xiao 1996, Nicholas 1998, Frage 2002, and others). Nearly all is of liquid drops, whose works were divided by 0.78, the median ratio of the liquids' measured tensions to the calculated surface energies. Only six pairs on these crystals were scored, too few for a verdict. Changes between Ag, Cu, Co and Ni on TiN were 0.89 J/m² off, against 1.68 for predicting none. The one change of substrate was 2.7 J/m² off, against a single doubtful angle for Co on ZrN, so the least change is supported only for a change of metal. On TiN and TiC, Ag, Cu, Co and Sn came out 0.5 to 1.2 J/m² too high. Pairs that reacted in the laboratory or were disputed were left out, though some are allowed here, such as Co on TiC. The angle was not scored, and the height is unchecked. Those six are all on the rock salt structure. Two that were found later, Cu on Mo₂C and Ag on Ti₂SnC, were missed by 0.1 and 0.2 J/m². The second was calculated to wet fully, so its value is just twice silver's surface energy. The other structures are unchecked, as are films of Sb, Bi and compounds.", "properties": {"work of adhesion": {"bar": "missed, with an error in a change of 1.30 J/m² where at most 0.45 was allowed, on 4 independent changes where 8 were needed", "least_change_taken_as_resolved": "1.5 J/m²"}}}, "warnings": ["The film is perfectly ordered, and none of its elements is let gather at a face. Its contact angle is only formal."], "caution": "Some of these results are doubtful; see the notes after them.", "work_of_adhesion_J_per_m2": 2.65, "work_to_part_J_per_m2": 2.65, "work_to_part_before_sides_relax_J_per_m2": 3.32, "work_to_part_by_PET_MAD_J_per_m2": 2.24, "given_back_as_sides_relax_J_per_m2": {"film": 0.52, "ceramic": 0.15}, "contact_angle_degrees": 51, "metal_surface_energy_J_per_m2": 1.63, "ceramic_surface_energy_mean_of_both_faces_J_per_m2": 3.23, "first_layer_above_highest_ceramic_atom_angstrom": 2.14, "first_layer_to_nearest_ceramic_atom": {"Au–Ti": {"least_angstrom": 2.6, "mean_angstrom": 2.73, "film_atoms": 6, "film_atoms_near_the_least": 5, "near_means_within_angstrom": 0.35}, "Au–N": {"least_angstrom": 2.29, "mean_angstrom": 3.14, "film_atoms": 6, "film_atoms_near_the_least": 1, "near_means_within_angstrom": 0.35}, "Cu–Ti": {"least_angstrom": 2.63, "mean_angstrom": 2.78, "film_atoms": 18, "film_atoms_near_the_least": 16, "near_means_within_angstrom": 0.35}, "Cu–N": {"least_angstrom": 1.98, "mean_angstrom": 2.53, "film_atoms": 18, "film_atoms_near_the_least": 11, "near_means_within_angstrom": 0.35}}, "in_the_top_angstrom_of_a_cell_of_the_bare_face": "1 N and 1 Ti", "area_angstrom2": 138.9, "film_principal_strains": [0.0158, -0.0474], "angle_as_laid_between_film_shortest_in_plane_bond_and_face_shortest_repeat_degrees": 8.0, "k_mesh": [5, 1, 1], "crystals": ["Cu₃Au is indexed in Pm-3m, with a = 3.716 Å, as DFT relaxed it. It started from the Crystallography Open Database's entry 9013496, which PET-MAD relaxed first."], "structure_relaxed_by_PET_MAD": {"cell_angstrom": [[2.988, 4.225, 0.0], [-20.913, 16.901, 0.0], [0.0, 0.0, 27.225]], "elements": ["Ti", "Ti", "Ti", "Ti", "Ti", "Ti", "Ti", "Ti", "Ti", "Ti", "Ti", "N", "N", "N", "N", "N", "N", "N", "N", "N", "N", "N", "Ti", "Ti", "Ti", "Ti", "Ti", "Ti", "Ti", "Ti", "Ti", "Ti", "Ti", "N", "N", "N", "N", "N", "N", "N", "N", "N", "N", "N", "Ti", "Ti", "Ti", "Ti", "Ti", "Ti", "Ti", "Ti", "Ti", "Ti", "Ti", "N", "N", "N", "N", "N", "N", "N", "N", "N", "N", "N", "Ti", "Ti", "Ti", "Ti", "Ti", "Ti", "Ti", "Ti", "Ti", "Ti", "Ti", "N", "N", "N", "N", "N", "N", "N", "N", "N", "N", "N", "Ti", "Ti", "Ti", "Ti", "Ti", "Ti", "Ti", "Ti", "Ti", "Ti", "Ti", "N", "N", "N", "N", "N", "N", "N", "N", "N", "N", "N", "Ti", "Ti", "Ti", "Ti", "Ti", "Ti", "Ti", "Ti", "Ti", "Ti", "Ti", "N", "N", "N", "N", "N", "N", "N", "N", "N", "N", "N", "Cu", "Cu", "Cu", "Cu", "Cu", "Cu", "Cu", "Cu", "Cu", "Cu", "Cu", "Cu", "Cu", "Cu", "Cu", "Cu", "Cu", "Cu", "Au", "Au", "Au", "Au", "Au", "Au", "Cu", "Cu", "Cu", "Cu", "Cu", "Cu", "Cu", "Cu", "Cu", "Cu", "Cu", "Cu", "Cu", "Cu", "Cu", "Cu", "Cu", "Cu", "Au", "Au", "Au", "Au", "Au", "Au", "Cu", "Cu", "Cu", "Cu", "Cu", "Cu", "Cu", "Cu", "Cu", "Cu", "Cu", "Cu", "Cu", "Cu", "Cu", "Cu", "Cu", "Cu", "Au", "Au", "Au", "Au", "Au", "Au", "Cu", "Cu", "Cu", "Cu", "Cu", "Cu", "Cu", "Cu", "Cu", "Cu", "Cu", "Cu", "Cu", "Cu", "Cu", "Cu", "Cu", "Cu", "Au", "Au", "Au", "Au", "Au", "Au"], "positions_angstrom": [[-16.432, 19.012, 5.639], [-13.444, 14.787, 5.639], [-16.432, 14.787, 5.639], [-10.457, 14.787, 5.639], [-7.469, 10.562, 5.639], [-10.457, 10.562, 5.639], [-7.469, 6.337, 5.639], [-1.494, 6.337, 5.639], [-4.482, 6.337, 5.639], [-19.42, 19.012, 5.639], [-1.494, 2.112, 5.639], [-16.432, 16.901, 5.5], [-13.445, 12.676, 5.5], [-13.445, 16.901, 5.5], [-10.457, 12.676, 5.5], [-7.469, 8.451, 5.5], [-10.457, 8.451, 5.5], [-4.482, 8.451, 5.5], [-1.494, 4.226, 5.5], [-4.482, 4.226, 5.5], [-19.42, 16.901, 5.5], [1.494, 4.226, 5.5], [-17.927, 16.9, 6.86], [-14.939, 12.675, 6.86], [-14.939, 16.9, 6.86], [-11.951, 12.675, 6.86], [-8.964, 8.45, 6.86], [-8.964, 12.675, 6.86], [-5.976, 8.45, 6.86], [-2.988, 4.225, 6.86], [-2.988, 8.45, 6.86], [2.987, 4.225, 6.86], [-0.001, 4.225, 6.86], [-17.926, 19.013, 6.949], [-14.938, 14.788, 6.949], [-17.926, 14.788, 6.949], [-11.951, 14.788, 6.949], [-8.963, 10.563, 6.949], [-11.951, 10.563, 6.949], [-5.975, 10.563, 6.949], [-2.988, 6.338, 6.949], [-5.975, 6.338, 6.949], [-0.0, 2.112, 6.949], [-0.0, 6.338, 6.949], [-16.432, 19.013, 8.447], [-13.444, 14.788, 8.447], [-16.432, 14.788, 8.447], [-10.457, 14.788, 8.447], [-7.469, 10.563, 8.447], [-10.457, 10.563, 8.447], [-7.469, 6.338, 8.447], [-1.494, 6.338, 8.447], [-4.482, 6.338, 8.447], [1.494, 2.113, 8.447], [-1.494, 2.113, 8.447], [-16.432, 16.901, 8.447], [-13.444, 12.675, 8.447], [-13.444, 16.901, 8.447], [-10.457, 12.675, 8.447], [-7.469, 8.45, 8.447], [-10.457, 8.45, 8.447], [-4.482, 8.45, 8.447], [-1.494, 4.225, 8.447], [-4.482, 4.225, 8.447], [-19.42, 16.901, 8.447], [1.494, 4.225, 8.447], [-17.931, 16.902, 9.983], [-14.93, 12.664, 9.962], [-14.938, 16.897, 9.962], [-11.944, 12.663, 9.963], [-8.966, 8.45, 9.959], [-8.961, 12.666, 9.966], [-5.98, 8.455, 9.952], [-2.995, 4.238, 9.959], [-2.996, 8.461, 9.955], [-0.009, 0.005, 9.965], [-0.013, 4.238, 9.964], [-17.928, 19.016, 9.962], [-14.933, 14.78, 9.95], [-17.928, 14.786, 9.962], [-11.936, 14.775, 9.945], [-8.962, 10.557, 9.939], [-11.944, 10.551, 9.946], [-5.975, 10.565, 9.938], [-2.993, 6.349, 9.941], [-5.978, 6.346, 9.94], [-0.007, 2.121, 9.954], [-0.011, 6.35, 9.944], [-16.442, 19.014, 11.484], [-13.407, 14.76, 11.492], [-16.411, 14.772, 11.496], [-10.432, 14.753, 11.515], [-7.463, 10.557, 11.49], [-10.458, 10.539, 11.506], [-7.477, 6.346, 11.497], [-1.518, 6.365, 11.509], [-4.491, 6.362, 11.499], [1.46, 2.125, 11.503], [-1.542, 2.139, 11.503], [-16.43, 16.891, 11.484], [-13.424, 12.645, 11.476], [-13.417, 16.88, 11.467], [-10.435, 12.646, 11.477], [-7.476, 8.449, 11.462], [-10.454, 8.434, 11.481], [-4.49, 8.464, 11.463], [-1.517, 4.248, 11.473], [-4.494, 4.248, 11.457], [-19.435, 16.904, 11.489], [1.458, 4.239, 11.471], [-17.933, 16.895, 12.883], [-14.902, 12.634, 12.864], [-14.912, 16.857, 12.821], [-11.923, 12.635, 12.863], [-8.957, 8.44, 12.878], [-8.947, 12.636, 12.9], [-5.986, 8.458, 12.852], [-3.025, 4.261, 12.866], [-2.993, 8.479, 12.862], [-17.972, 21.171, 12.834], [-0.045, 4.252, 12.868], [-17.967, 19.009, 12.883], [-14.894, 14.763, 12.846], [-17.897, 14.796, 12.89], [-11.922, 14.75, 12.872], [-8.95, 10.543, 12.828], [-11.926, 10.514, 12.895], [-5.979, 10.561, 12.86], [-3.006, 6.383, 12.865], [-5.983, 6.367, 12.85], [-0.05, 2.135, 12.869], [-0.036, 6.38, 12.878], [-4.52, 12.548, 15.201], [-23.952, 23.448, 14.899], [-11.429, 18.852, 14.783], [-10.455, 12.548, 15.299], [-18.451, 23.364, 14.851], [-16.453, 18.962, 14.287], [-7.304, 12.61, 15.191], [-26.908, 23.344, 14.849], [-13.966, 18.953, 14.732], [-11.761, 14.589, 14.88], [-21.118, 23.473, 14.915], [-18.922, 19.067, 14.757], [-6.06, 10.58, 14.86], [-22.469, 25.616, 15.13], [-12.893, 16.776, 15.378], [-8.835, 14.53, 14.904], [-19.938, 21.316, 15.298], [-14.918, 21.175, 15.547], [-8.849, 10.529, 15.146], [-25.415, 25.48, 15.169], [-15.462, 16.841, 15.372], [-10.255, 16.641, 15.196], [-22.59, 21.36, 15.236], [-17.369, 21.114, 15.373], [-7.159, 11.007, 17.247], [-23.118, 27.188, 17.195], [-14.149, 16.636, 17.536], [-9.085, 15.998, 17.382], [-21.194, 22.147, 17.377], [-16.226, 21.454, 17.602], [-9.622, 11.349, 17.448], [-4.676, 10.671, 17.074], [-16.62, 16.899, 17.615], [-11.592, 16.326, 17.459], [-23.683, 22.548, 17.335], [-18.692, 21.815, 17.467], [-5.717, 13.142, 17.359], [-24.553, 25.124, 17.513], [-12.664, 18.756, 17.099], [-10.67, 13.998, 17.285], [-19.646, 24.198, 17.365], [-17.67, 19.225, 17.174], [-8.231, 13.525, 17.362], [-6.18, 8.551, 17.424], [-15.161, 19.072, 17.277], [-13.151, 14.283, 17.306], [-22.113, 24.597, 17.369], [-20.141, 19.672, 17.297], [-6.818, 14.078, 19.58], [-25.74, 26.049, 19.58], [-13.789, 19.712, 19.58], [-11.797, 14.782, 19.58], [-20.76, 25.345, 19.58], [-18.768, 20.416, 19.58], [-7.316, 9.501, 19.58], [-23.25, 25.697, 19.58], [-14.287, 15.134, 19.58], [-9.308, 14.43, 19.58], [-21.258, 20.768, 19.58], [-16.279, 20.064, 19.58], [-8.312, 11.966, 19.58], [-24.246, 28.162, 19.58], [-15.283, 17.599, 19.58], [-10.304, 16.895, 19.58], [-22.254, 23.233, 19.58], [-17.275, 22.528, 19.58], [-5.822, 11.614, 19.58], [-24.744, 23.585, 19.58], [-12.793, 17.247, 19.58], [-10.801, 12.318, 19.58], [-19.764, 22.88, 19.58], [-17.773, 17.951, 19.58], [-4.494, 12.2, 21.725], [-23.416, 24.172, 21.725], [-11.465, 17.834, 21.725], [-9.474, 12.904, 21.725], [-18.436, 23.467, 21.725], [-16.445, 18.538, 21.725], [-6.984, 12.552, 21.725], [-25.906, 24.524, 21.725], [-13.955, 18.186, 21.725], [-11.963, 13.257, 21.725], [-20.926, 23.82, 21.725], [-18.934, 18.89, 21.725], [-5.988, 10.088, 21.725], [-21.922, 26.284, 21.725], [-12.959, 15.721, 21.725], [-7.98, 15.017, 21.725], [-19.93, 21.355, 21.725], [-14.951, 20.651, 21.725], [-8.478, 10.44, 21.725], [-24.412, 26.636, 21.725], [-15.449, 16.073, 21.725], [-10.47, 15.369, 21.725], [-22.42, 21.707, 21.725], [-17.441, 21.003, 21.725]]}, "structure_relaxed_by_DFT": {"cell_angstrom": [[2.988, 4.225, 0.0], [-20.913, 16.901, 0.0], [0.0, 0.0, 27.225]], "elements": ["Ti", "Ti", "Ti", "Ti", "Ti", "Ti", "Ti", "Ti", "Ti", "Ti", "Ti", "N", "N", "N", "N", "N", "N", "N", "N", "N", "N", "N", "Ti", "Ti", "Ti", "Ti", "Ti", "Ti", "Ti", "Ti", "Ti", "Ti", "Ti", "N", "N", "N", "N", "N", "N", "N", "N", "N", "N", "N", "Ti", "Ti", "Ti", "Ti", "Ti", "Ti", "Ti", "Ti", "Ti", "Ti", "Ti", "N", "N", "N", "N", "N", "N", "N", "N", "N", "N", "N", "Ti", "Ti", "Ti", "Ti", "Ti", "Ti", "Ti", "Ti", "Ti", "Ti", "Ti", "N", "N", "N", "N", "N", "N", "N", "N", "N", "N", "N", "Ti", "Ti", "Ti", "Ti", "Ti", "Ti", "Ti", "Ti", "Ti", "Ti", "Ti", "N", "N", "N", "N", "N", "N", "N", "N", "N", "N", "N", "Ti", "Ti", "Ti", "Ti", "Ti", "Ti", "Ti", "Ti", "Ti", "Ti", "Ti", "N", "N", "N", "N", "N", "N", "N", "N", "N", "N", "N", "Cu", "Cu", "Cu", "Cu", "Cu", "Cu", "Cu", "Cu", "Cu", "Cu", "Cu", "Cu", "Cu", "Cu", "Cu", "Cu", "Cu", "Cu", "Au", "Au", "Au", "Au", "Au", "Au", "Cu", "Cu", "Cu", "Cu", "Cu", "Cu", "Cu", "Cu", "Cu", "Cu", "Cu", "Cu", "Cu", "Cu", "Cu", "Cu", "Cu", "Cu", "Au", "Au", "Au", "Au", "Au", "Au", "Cu", "Cu", "Cu", "Cu", "Cu", "Cu", "Cu", "Cu", "Cu", "Cu", "Cu", "Cu", "Cu", "Cu", "Cu", "Cu", "Cu", "Cu", "Au", "Au", "Au", "Au", "Au", "Au", "Cu", "Cu", "Cu", "Cu", "Cu", "Cu", "Cu", "Cu", "Cu", "Cu", "Cu", "Cu", "Cu", "Cu", "Cu", "Cu", "Cu", "Cu", "Au", "Au", "Au", "Au", "Au", "Au"], "positions_angstrom": [[-16.432, 19.012, 5.639], [-13.444, 14.787, 5.639], [-16.432, 14.787, 5.639], [-10.457, 14.787, 5.639], [-7.469, 10.562, 5.639], [-10.457, 10.562, 5.639], [-7.469, 6.337, 5.639], [-1.494, 6.337, 5.639], [-4.482, 6.337, 5.639], [-19.42, 19.012, 5.639], [-1.494, 2.112, 5.639], [-16.432, 16.901, 5.5], [-13.445, 12.676, 5.5], [-13.445, 16.901, 5.5], [-10.457, 12.676, 5.5], [-7.469, 8.451, 5.5], [-10.457, 8.451, 5.5], [-4.482, 8.451, 5.5], [-1.494, 4.226, 5.5], [-4.482, 4.226, 5.5], [-19.42, 16.901, 5.5], [1.494, 4.226, 5.5], [-17.927, 16.9, 6.86], [-14.939, 12.675, 6.86], [-14.939, 16.9, 6.86], [-11.951, 12.675, 6.86], [-8.964, 8.45, 6.86], [-8.964, 12.675, 6.86], [-5.976, 8.45, 6.86], [-2.988, 4.225, 6.86], [-2.988, 8.45, 6.86], [2.987, 4.225, 6.86], [-0.001, 4.225, 6.86], [-17.926, 19.013, 6.949], [-14.938, 14.788, 6.949], [-17.926, 14.788, 6.949], [-11.951, 14.788, 6.949], [-8.963, 10.563, 6.949], [-11.951, 10.563, 6.949], [-5.975, 10.563, 6.949], [-2.988, 6.338, 6.949], [-5.975, 6.338, 6.949], [-0.0, 2.112, 6.949], [-0.0, 6.338, 6.949], [-16.432, 19.013, 8.447], [-13.444, 14.788, 8.447], [-16.432, 14.788, 8.447], [-10.457, 14.788, 8.447], [-7.469, 10.563, 8.447], [-10.457, 10.563, 8.447], [-7.469, 6.338, 8.447], [-1.494, 6.338, 8.447], [-4.482, 6.338, 8.447], [1.494, 2.113, 8.447], [-1.494, 2.113, 8.447], [-16.432, 16.901, 8.447], [-13.444, 12.675, 8.447], [-13.444, 16.901, 8.447], [-10.457, 12.675, 8.447], [-7.469, 8.45, 8.447], [-10.457, 8.45, 8.447], [-4.482, 8.45, 8.447], [-1.494, 4.225, 8.447], [-4.482, 4.225, 8.447], [-19.42, 16.901, 8.447], [1.494, 4.225, 8.447], [-17.928, 16.901, 9.992], [-14.929, 12.663, 9.983], [-14.932, 16.895, 9.975], [-11.942, 12.665, 9.982], [-8.961, 8.451, 9.974], [-8.962, 12.665, 9.981], [-5.98, 8.449, 9.967], [-2.995, 4.234, 9.977], [-2.99, 8.46, 9.97], [-0.01, 0.005, 9.977], [-0.009, 4.236, 9.984], [-17.93, 19.016, 9.95], [-14.932, 14.779, 9.943], [-17.928, 14.786, 9.95], [-11.935, 14.776, 9.942], [-8.962, 10.558, 9.934], [-11.943, 10.552, 9.941], [-5.975, 10.563, 9.932], [-2.995, 6.347, 9.935], [-5.98, 6.342, 9.934], [-0.009, 2.12, 9.945], [-0.012, 6.347, 9.937], [-16.44, 19.014, 11.487], [-13.408, 14.765, 11.48], [-16.412, 14.778, 11.49], [-10.427, 14.761, 11.498], [-7.463, 10.56, 11.468], [-10.45, 10.544, 11.486], [-7.477, 6.345, 11.48], [-1.517, 6.363, 11.484], [-4.493, 6.36, 11.478], [1.461, 2.125, 11.495], [-1.538, 2.137, 11.486], [-16.429, 16.895, 11.475], [-13.421, 12.651, 11.471], [-13.418, 16.886, 11.454], [-10.432, 12.656, 11.471], [-7.476, 8.45, 11.452], [-10.452, 8.439, 11.472], [-4.492, 8.464, 11.456], [-1.518, 4.249, 11.467], [-4.496, 4.246, 11.453], [-19.436, 16.908, 11.477], [1.46, 4.242, 11.459], [-17.935, 16.897, 12.862], [-14.909, 12.633, 12.86], [-14.906, 16.856, 12.811], [-11.917, 12.632, 12.862], [-8.947, 8.45, 12.872], [-8.946, 12.632, 12.89], [-5.993, 8.464, 12.851], [-3.024, 4.268, 12.86], [-2.996, 8.477, 12.855], [-17.974, 21.175, 12.821], [-0.04, 4.265, 12.867], [-17.964, 19.016, 12.882], [-14.901, 14.766, 12.848], [-17.903, 14.796, 12.89], [-11.923, 14.756, 12.869], [-8.949, 10.548, 12.821], [-11.921, 10.525, 12.888], [-5.981, 10.554, 12.848], [-3.008, 6.377, 12.855], [-5.987, 6.36, 12.844], [-0.045, 2.139, 12.866], [-0.035, 6.377, 12.873], [-4.548, 12.553, 15.198], [-23.947, 23.448, 14.856], [-11.407, 18.874, 14.756], [-10.464, 12.547, 15.31], [-18.475, 23.352, 14.794], [-16.458, 18.962, 14.28], [-7.264, 12.614, 15.191], [-26.94, 23.356, 14.817], [-13.959, 18.968, 14.701], [-11.741, 14.593, 14.845], [-21.162, 23.491, 14.877], [-18.937, 19.083, 14.719], [-6.073, 10.565, 14.827], [-22.488, 25.646, 15.127], [-12.887, 16.788, 15.357], [-8.803, 14.539, 14.874], [-19.952, 21.332, 15.293], [-14.918, 21.192, 15.497], [-8.836, 10.55, 15.109], [-25.418, 25.474, 15.149], [-15.455, 16.852, 15.351], [-10.257, 16.651, 15.181], [-22.589, 21.354, 15.225], [-17.375, 21.112, 15.358], [-7.154, 11.013, 17.22], [-23.099, 27.201, 17.173], [-14.149, 16.639, 17.497], [-9.092, 15.994, 17.351], [-21.2, 22.152, 17.363], [-16.217, 21.461, 17.555], [-9.626, 11.352, 17.402], [-4.661, 10.672, 17.046], [-16.623, 16.9, 17.563], [-11.586, 16.322, 17.426], [-23.672, 22.554, 17.303], [-18.693, 21.811, 17.433], [-5.71, 13.168, 17.341], [-24.549, 25.151, 17.476], [-12.672, 18.757, 17.099], [-10.67, 13.995, 17.294], [-19.648, 24.2, 17.341], [-17.677, 19.263, 17.21], [-8.229, 13.523, 17.323], [-6.174, 8.555, 17.384], [-15.172, 19.076, 17.212], [-13.155, 14.292, 17.251], [-22.113, 24.602, 17.336], [-20.15, 19.664, 17.241], [-6.808, 14.074, 19.515], [-25.73, 26.046, 19.515], [-13.779, 19.708, 19.515], [-11.787, 14.779, 19.515], [-20.75, 25.342, 19.515], [-18.758, 20.412, 19.515], [-7.306, 9.497, 19.515], [-23.24, 25.694, 19.515], [-14.277, 15.131, 19.515], [-9.298, 14.427, 19.515], [-21.248, 20.764, 19.515], [-16.269, 20.06, 19.515], [-8.302, 11.962, 19.515], [-24.236, 28.158, 19.515], [-15.273, 17.596, 19.515], [-10.294, 16.891, 19.515], [-22.244, 23.229, 19.515], [-17.265, 22.525, 19.515], [-5.812, 11.61, 19.515], [-24.734, 23.581, 19.515], [-12.783, 17.243, 19.515], [-10.791, 12.314, 19.515], [-19.754, 22.877, 19.515], [-17.763, 17.948, 19.515], [-4.484, 12.197, 21.66], [-23.406, 24.168, 21.66], [-11.455, 17.83, 21.66], [-9.464, 12.901, 21.66], [-18.426, 23.464, 21.66], [-16.435, 18.534, 21.66], [-6.974, 12.549, 21.66], [-25.896, 24.52, 21.66], [-13.945, 18.182, 21.66], [-11.953, 13.253, 21.66], [-20.916, 23.816, 21.66], [-18.924, 18.886, 21.66], [-5.978, 10.084, 21.66], [-21.912, 26.28, 21.66], [-12.949, 15.718, 21.66], [-7.97, 15.014, 21.66], [-19.92, 21.351, 21.66], [-14.941, 20.647, 21.66], [-8.468, 10.436, 21.66], [-24.402, 26.633, 21.66], [-15.439, 16.07, 21.66], [-10.46, 15.366, 21.66], [-22.41, 21.703, 21.66], [-17.431, 20.999, 21.66]]}, "notes_on_the_results": {"warnings": ["The first layer's atoms have moved sideways against one another by 0.8 Å in rms, so that layer has turned or rearranged under the rest of the film, and the results are for that structure. In PET-MAD this placing takes 2.24 J/m² to part, against a median of 2.22 for all 16.", "Relaxed from where they part, the two sides would give 2.75 J/m². The work to part is less, since a side lies lower when it's relaxed as it was first made."]}, "run_times": ["search of a film's placings with PET-MAD (228 atoms): 292 s on 16 vCPUs (Intel Xeon).", "r²SCAN+rVV10 relaxation of a slab, 6 runs (96 to 228 atoms): 136 to 2,687 s each on 16 vCPUs (AMD EPYC, Intel Xeon)."]}